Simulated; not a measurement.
{"material": "amorphous Hf₆₃Ta₃₇ oxide", "family": "amorphous high-κ oxides", "design": {"base": "Hf", "second": "Ta", "second_percent": 37, "third": null, "third_percent": 0, "fourth": null, "fourth_percent": 0, "nitrogen": 0}, "nominal_atomic_percent": {"Hf": 19.78, "O": 68.6, "Ta": 11.62}, "method": "One cell of this glass, which learned potentials quenched from the melt and DFT then relaxed. One cell's values scatter about the glass's. Springs kept the hot anions from pairing. So fast a quench leaves more disorder than a real glass has, and the composition may really crystallise or unmix. VASP then calculated the cells in r²SCAN+rVV10 at one k-point, without spin. A cell counts as relaxed if no force is over 0.15 eV/Å. A learned potential proposes how the ions follow a strain or a field, and directions in which it slides are pinned. That can leave one cell's modulus a fifth too high. The moduli are Voigt's averages, an upper bound. Neighbours are counted within 1.32 times the cation's usual distance to its three nearest anions, and their means are over the cations. The mean bond length averages each kind of bond's median. The formation energy is from the elements' crystals and molecules, whose runs had their own cutoff and k-meshes, with no correction. The electrons' responses are plain r²SCAN's. The spectrum is of independent electrons on a finer mesh, with the empty bands raised by HSE06's shift. Tauc's line is fitted where α is 30,000 to 200,000 per cm, and no gap is given where it ends well below the cells' lowest transitions. The index is at 633 nm, from ε∞ in a finite field, with that spectrum's dispersion.", "check_against_measurements": {"summary": "Against measurements on dense films and bulk glasses of oxides and oxynitrides, this method's mean error, and its root-mean-square error in a change, were: density 1% low and 5% (45 cases); Young's modulus 18% low and 21% (29 cases); index 1% high and 3% (34 cases); dielectric constant κ 3% low and 37% (76 cases); Tauc gap 13% low and 23% (31 cases, and 1 with no value). Over amorphous materials of all sorts, they were 1% high and 2% for 50 bond lengths, and 1% high and 13% for 53 coordination numbers. No formation energy or thermal conductivity was compared.", "properties": {"density": {"bar": "met", "least_change_taken_as_resolved": "12%"}, "Young's modulus": {"bar": "missed, with an error in a change of 21% (23% among films), against a bar of 11% and 64% for predicting no change", "least_change_taken_as_resolved": "26%"}, "refractive index": {"bar": "missed, with an error in a change of 4.1% among films, against a bar of 3.5% and 19% for predicting no change", "least_change_taken_as_resolved": "7%"}, "dielectric constant κ": {"bar": "missed, with an error in a change of 37% (45% among films), against a bar of 15% and 90% for predicting no change", "least_change_taken_as_resolved": "57%"}, "Tauc gap": {"bar": "missed, with an error in a change of 23%, against a bar of 9% and 39% for predicting no change", "least_change_taken_as_resolved": "26%"}, "mean bond length": {"bar": "missed, with an error in a change of 2.7% among films, against a bar of 2% and 22% for predicting no change", "least_change_taken_as_resolved": "4%"}, "mean coordination number": {"bar": "missed, with an error in a change of 13% (15% among films), against a bar of 10% and 69% for predicting no change", "least_change_taken_as_resolved": "17%"}}}, "atoms_in_the_cell": {"Hf": 20, "O": 70, "Ta": 12}, "density_g_per_cm3": 9.088, "youngs_modulus_gpa": 132.411, "mean_coordination": 6.5, "mean_bond_length_angstrom": 2.076, "formation_energy_ev_per_atom": -3.455, "static_dielectric_constant": 19.798, "refractive_index": 2.143, "tauc_gap_ev": 4.626, "bulk_modulus_gpa": 106.163, "shear_modulus_gpa": 51.238, "electronic_dielectric_constant": 4.434, "hse06_gap_between_levels_at_gamma_ev": 4.835, "failures": [], "structure_from_the_learned_potential": {"cubic_cell_side_angstrom": 10.792, "positions_angstrom": {"Hf": [[4.396, 9.429, 0.853], [8.98, 8.437, 2.019], [8.661, 8.966, 5.757], [4.886, 10.04, 6.44], [0.587, 6.279, 3.296], [8.342, 5.865, 4.47], [0.579, 7.389, 6.413], [10.327, 5.596, 0.332], [7.106, 0.354, 9.484], [7.935, 0.547, 3.613], [4.196, 5.68, 1.754], [5.996, 2.293, 6.785], [3.312, 6.847, 4.822], [0.607, 9.696, 3.994], [0.533, 3.953, 5.769], [9.878, 0.508, 0.63], [6.07, 6.248, 6.999], [7.61, 3.629, 0.251], [3.65, 8.046, 8.556], [9.039, 5.602, 8.087]], "O": [[1.622, 8.033, 4.602], [1.008, 7.059, 0.393], [9.191, 9.577, 3.823], [2.009, 1.638, 9.201], [0.955, 10.616, 10.536], [4.427, 5.899, 6.079], [0.472, 8.984, 8.512], [5.211, 3.946, 2.065], [4.331, 1.147, 5.872], [5.208, 8.838, 9.819], [0.014, 5.435, 7.162], [5.773, 0.459, 7.85], [8.802, 4.456, 9.722], [8.459, 9.917, 7.507], [8.313, 10.451, 1.722], [9.367, 7.619, 7.308], [2.67, 6.07, 2.961], [4.88, 7.293, 0.832], [5.278, 8.28, 7.322], [5.088, 3.581, 5.444], [3.749, 0.312, 1.789], [0.246, 2.221, 0.924], [3.192, 9.992, 7.703], [9.961, 2.832, 6.749], [2.75, 8.784, 1.891], [6.943, 1.964, 5.009], [0.375, 10.488, 2.087], [7.095, 7.393, 5.595], [9.071, 4.013, 1.498], [5.955, 4.1, 7.897], [1.5, 5.694, 5.172], [3.444, 4.917, 0.027], [7.59, 9.161, 9.731], [9.334, 1.801, 3.044], [6.399, 1.674, 2.542], [9.932, 7.072, 4.825], [7.635, 7.5, 3.308], [7.285, 6.683, 8.634], [7.642, 7.499, 0.779], [6.698, 9.889, 5.002], [4.304, 8.729, 4.903], [5.782, 9.333, 2.384], [10.065, 4.572, 4.148], [9.612, 6.4, 2.113], [3.364, 3.658, 8.69], [5.606, 2.884, 10.455], [2.187, 2.924, 6.209], [8.072, 1.714, 10.782], [1.141, 2.777, 3.922], [2.714, 9.051, 10.108], [4.011, 2.31, 3.391], [7.749, 1.847, 7.961], [0.468, 0.568, 7.439], [6.29, 5.311, 10.7], [9.682, 6.901, 9.62], [0.277, 8.201, 2.556], [3.063, 2.57, 0.833], [8.983, 0.515, 5.524], [0.754, 4.736, 1.893], [2.445, 7.383, 7.123], [9.923, 9.034, 0.226], [5.028, 6.66, 3.532], [7.915, 5.212, 6.402], [0.699, 4.376, 9.976], [4.766, 6.328, 8.873], [9.394, 0.182, 9.361], [10.692, 9.287, 5.877], [7.188, 4.5, 3.64], [5.554, 0.396, 0.113], [2.0, 0.231, 4.605]], "Ta": [[5.966, 8.302, 3.877], [4.735, 1.78, 1.339], [5.885, 3.2, 3.821], [4.897, 4.443, 9.484], [9.398, 8.799, 9.014], [9.416, 1.1, 7.238], [1.623, 10.631, 8.72], [2.165, 3.274, 10.136], [1.228, 8.893, 0.821], [2.813, 1.86, 4.797], [10.6, 3.136, 2.503], [6.423, 7.361, 10.254]]}}, "structure_relaxed_by_dft": {"cubic_cell_side_angstrom": 10.783, "positions_angstrom": {"Hf": [[4.383, 9.424, 0.87], [8.955, 8.415, 2.007], [8.653, 8.952, 5.744], [4.88, 10.038, 6.447], [0.612, 6.293, 3.274], [8.348, 5.859, 4.452], [0.572, 7.392, 6.411], [10.268, 5.592, 0.312], [7.114, 0.354, 9.488], [7.952, 0.535, 3.599], [4.248, 5.661, 1.754], [6.023, 2.289, 6.784], [3.299, 6.854, 4.816], [0.602, 9.696, 3.991], [0.55, 3.974, 5.76], [9.852, 0.546, 0.678], [6.033, 6.22, 6.98], [7.54, 3.654, 0.306], [3.634, 8.039, 8.541], [9.008, 5.593, 8.068]], "O": [[1.604, 8.025, 4.565], [0.964, 7.063, 0.371], [9.182, 9.561, 3.808], [2.12, 1.595, 9.312], [0.887, 10.6, 10.533], [4.378, 5.876, 6.077], [0.481, 8.977, 8.486], [5.3, 3.908, 2.02], [4.358, 1.165, 5.867], [5.175, 8.823, 9.807], [0.006, 5.453, 7.142], [5.803, 0.441, 7.841], [8.715, 4.5, 9.746], [8.502, 9.941, 7.481], [8.274, 10.413, 1.699], [9.323, 7.613, 7.295], [2.693, 6.049, 2.943], [4.853, 7.301, 0.834], [5.263, 8.256, 7.31], [5.191, 3.622, 5.459], [3.808, 0.299, 1.884], [0.337, 2.269, 0.854], [3.212, 9.982, 7.698], [9.965, 2.856, 6.739], [2.727, 8.793, 1.893], [6.976, 1.94, 4.997], [0.36, 10.497, 2.089], [7.074, 7.375, 5.575], [9.092, 4.004, 1.476], [5.912, 4.084, 7.902], [1.497, 5.703, 5.152], [3.38, 4.887, 0.088], [7.552, 9.115, 9.673], [9.372, 1.729, 2.879], [6.414, 1.639, 2.551], [9.932, 7.063, 4.814], [7.642, 7.484, 3.307], [7.235, 6.623, 8.618], [7.644, 7.443, 0.762], [6.722, 9.881, 4.994], [4.307, 8.726, 4.905], [5.797, 9.282, 2.368], [10.086, 4.549, 4.114], [9.615, 6.384, 2.124], [3.259, 3.65, 8.757], [5.582, 2.87, 10.424], [2.201, 2.943, 6.204], [8.042, 1.75, 0.01], [1.166, 2.773, 3.899], [2.694, 9.087, 10.096], [4.052, 2.374, 3.435], [7.758, 1.852, 7.952], [0.469, 0.611, 7.529], [6.196, 5.313, 10.717], [9.653, 6.899, 9.589], [0.257, 8.209, 2.539], [3.078, 2.557, 0.933], [9.042, 0.546, 5.477], [0.776, 4.739, 1.85], [2.456, 7.412, 7.059], [9.89, 9.025, 0.229], [5.038, 6.635, 3.535], [7.892, 5.198, 6.379], [0.649, 4.391, 9.937], [4.707, 6.308, 8.86], [9.331, 0.177, 9.402], [10.677, 9.288, 5.87], [7.248, 4.481, 3.578], [5.532, 0.382, 0.098], [1.998, 0.23, 4.622]], "Ta": [[5.968, 8.282, 3.892], [4.766, 1.767, 1.342], [5.93, 3.188, 3.822], [4.818, 4.418, 9.466], [9.406, 8.803, 9.005], [9.421, 1.11, 7.222], [1.666, 10.635, 8.766], [2.086, 3.265, 10.269], [1.198, 8.89, 0.816], [2.815, 1.869, 4.794], [10.623, 3.154, 2.48], [6.404, 7.354, 10.23]]}}, "run_times": ["melt and quench on the learned potential PET-MAD-S 1.6 (with VASP's single points, to correct its pressure), 3 runs (102 atoms): 7,140 to 12,522 s each on 4 vCPUs (AMD EPYC).", "r²SCAN+rVV10 relaxation in VASP, 6 runs (102 atoms): 361 to 688 s each on 16 vCPUs (AMD EPYC, Intel Xeon).", "r²SCAN response to a field in VASP, 4 runs (102 atoms): 1,152 to 4,706 s each on 16 vCPUs (AMD EPYC, Intel Xeon).", "r²SCAN+rVV10 force constants in VASP, 4 runs (102 atoms): 491 to 785 s each on 16 vCPUs (AMD EPYC, Intel Xeon).", "r²SCAN+rVV10 elastic constants in VASP, 6 runs (102 atoms): 1,075 to 1,514 s each on 16 vCPUs (AMD EPYC, Intel Xeon).", "HSE06 levels in VASP, 4 runs (102 atoms): 180 to 518 s each on 16 vCPUs (AMD EPYC, Intel Xeon).", "r²SCAN optical spectrum in VASP, 4 runs (102 atoms): 458 to 1,130 s each on 16 vCPUs (AMD EPYC, Intel Xeon).", "melt and quench on the learned potential PET-MAD-S 1.6, 3 runs (102 atoms): 5,418 to 5,987 s each on 4 vCPUs (Intel Xeon)."]}